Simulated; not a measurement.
{"formula": "Nb4Fe5Zn", "space_group": "P4/mmm", "property": "plasma frequency and Fermi velocity", "method": {"name": "r²SCAN", "program": "The DFT code and BoltzTraP2 26.3.1", "known_error": "In our tests on 28 metals, its plasma frequencies missed the measured ones by 13% in the median and were mostly too high, most of all in the magnets Fe and FeSn, at 1.7 and 2.6 times the measured."}, "notes": ["BoltzTraP2 interpolated the bands from 1328 irreducible k-points. The sums over the Fermi surface are at 300 K, without spin–orbit coupling. The plasma frequency is Drude's, unscreened. All electrons are taken to have one mean free path λ, which isn't calculated. Correlations that make electrons heavier are left out.", "These are the figures of the magnetic order that is given, and can change much with that order.", "The remaining notes are on the crystal's structure and ground state.", "r²SCAN puts the magnetic metals Cr, Fe and Co too low in energy beside many of their compounds, so one that has been made can seem unstable, most of all where that element is among its competing phases.", "r²SCAN can give a metal moments that are too large, or that the real one lacks, and can choose the wrong order."], "caution": "The crystal's structure or ground state is in some doubt; see the notes after the results.", "values": {"plasma_frequency_eV": 2.6, "rms_fermi_velocity_1e5_m_per_s": 2.77, "resistivity_times_mean_free_path_1e-16_ohm_m2": 22.7, "lowest_plasma_frequency_eV": 1.17, "highest_plasma_frequency_eV": 3.07, "resistivity_times_mean_free_path_along_best_axis_1e-16_ohm_m2": 16.3, "resistivity_times_mean_free_path_along_worst_axis_1e-16_ohm_m2": 104}, "structure": {"cell": {"a": 3.084, "c": 14.878}, "sites": [["Nb", "2g", 0, 0, 0.1036], ["Nb", "2g", 0, 0, 0.3119], ["Fe", "1c", 0.5, 0.5, 0], ["Fe", "2h", 0.5, 0.5, 0.2072], ["Fe", "2h", 0.5, 0.5, 0.4072], ["Zn", "1b", 0, 0, 0.5]], "relaxed_in": "r²SCAN", "starting_structure": "a guess, made by putting other elements into a known structure and scaling its cell"}, "ground_state": {"method": "r²SCAN", "program": "dft", "energy_above_hull_meV_per_atom": 133, "magnetic_order": "antiferromagnetic", "kind_of_order_is_decided_in_this_method": false}, "notes_on_the_results": {"notes": ["The plasma frequency is 3.07 eV in the ab plane and 1.17 along c, with a root mean square of 2.60. On their own k-mesh, these sums have 0.48 states per eV and atom at the Fermi level.", "The resistivity times λ is 16.3 × 10⁻¹⁶ Ω m² in the ab plane and 104 along c, with a harmonic mean of 22.7.", "The remaining notes are on the crystal's structure and ground state.", "The magnetic order is undecided, since the lowest states are too close to rank with confidence.", "Against the structure on which the magnetic orders were first compared, the lowest one's relaxation strains the crystal by up to 1.0% and shifts atoms by up to 0.11 Å."]}, "run_times": {"this_property": ["r²SCAN single point with band energies, 14 runs (20 atoms, 338 k-points, spin-polarised): from 34 s (bands at 42 k-points) to 2.4 min (bands at 320 k-points) on 16 vCPUs (AMD EPYC), summing to 19 min.", "BoltzTraP2, band interpolation and Boltzmann transport, 5 runs (20 atoms): from 5 s (36 bands, 222 irreducible k-points) to 27 s (36 bands, 1,328 irreducible k-points) on 4 vCPUs (AMD EPYC), summing to 51 s.", "Together these used 5.0 vCPU-hours."]}}